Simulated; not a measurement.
{"formula": "NdScNpO6", "space_group": "P-31c", "property": "magnetic ground state among collinear orders", "method": {"name": "r²SCAN", "program": "our DFT code", "known_error": "On compounds of Ce, Yb and the actinides in our tests, it told rightly whether a magnet has a net moment or is an antiferromagnet in 29 of 41, and gave moments to 30 of 43 that have no magnetic order."}, "notes": ["The moments are spins alone, and a site's is that within a sphere whose radius is about 0.4 of its atom's shortest bond.", "The values with spin–orbit coupling rest on a further run, with no atom moved and the spins started along c. All the others leave it out. That run, and the one without it on the same k-points, are VASP's in r²SCAN, since our DFT code can't add it with our PAW files that hold 4f electrons in the core. VASP's hold them there too. A small change in an actinide's spin doesn't show that the coupling matters little.", "Nd is calculated as trivalent, with its 4f electrons held in the core, so their moment and levels are left out. Its PAW file is pslibrary's, regenerated with an added f projector that was set by agreement with VASP.", "A partly filled 5f shell has several states in r²SCAN, and a calculation can end in one that is up to 0.1 eV per atom above the lowest, with another gap and another ranking of the magnetic orders.", "The moments on neptunium are the spins alone, without the orbital moment, which opposes the spin and is usually as large or larger. The real moments on neptunium, and their order, may be quite different, or they may vanish.", "r²SCAN puts the filled 5f levels of neptunium too high and the empty ones too low, so the real gap may be much wider than r²SCAN's, as it was by 1.5 to 2 eV in our tests of three dioxides.", "With spin–orbit coupling a gap in r²SCAN is usually too narrow, so it needn't be nearer the real one than the gap without.", "The ground state's values with spin–orbit coupling are our DFT code's without it, plus the changes that VASP finds in r²SCAN, since our DFT code can't add it with our PAW files that hold 4f electrons in the core."], "caution": "Some of these results are doubtful; see the notes after them.", "structure": {"cell": {"a": 5.53, "c": 9.912}, "sites": [["Nd", "2b", 0, 0, 0], ["Sc", "2c", "1/3", "2/3", 0.25], ["Np", "2d", "2/3", "1/3", 0.25], ["O", "12i", 0.0067, 0.3612, 0.64]], "relaxed_in": "r²SCAN", "starting_structure": "a calculated one from the Alexandria database"}, "values": {"magnetic_order_without_4f_moments": "ferromagnetic", "kind_of_order_is_decided_in_this_method": false, "net_moment_without_4f_moments_μB_per_formula_unit": 1.0, "magnetisation_without_4f_moments_T": 0.089, "site_moments_without_4f_moments_μB": {"Np": 1.01, "O": -0.04}, "with_spin_orbit": {"sizes_of_spin_moments_without_4f_moments_μB": {"Np": 0.96}, "net_spin_moment_without_4f_moments_μB_per_formula_unit": 0.94}, "without_it_on_the_same_k_points": {"sizes_of_spin_moments_without_4f_moments_μB": {"Np": 1.02}, "net_spin_moment_without_4f_moments_μB_per_formula_unit": 1.0}, "list_of_orders": [{"order": "parallel spins", "energy_meV_per_magnetic_atom": 0}, {"order": "spins opposed in none of the Np–Np pairs at 5.53 Å and half at 5.90 Å", "energy_meV_per_magnetic_atom": 0.0}, {"order": "spins opposed in none of the Np–Np pairs at 5.53 Å and all at 5.90 Å", "energy_meV_per_magnetic_atom": 0.1}, {"order": "spins opposed in 2/3 of the Np–Np pairs at 5.53 Å and 1/3 at 5.90 Å", "energy_meV_per_magnetic_atom": 0.2}]}, "ground_state": {"method": "r²SCAN", "program": "our DFT code", "energy_above_hull_meV_per_atom": 2}, "notes_on_the_results": {"notes": ["By their coarse meshes of k-points, the list's energies can be several meV off.", "The magnetic order is undecided, since the lowest states are too close to rank with confidence. One of them has opposed spins and no net moment, and the values are for another.", "This is the lowest state found from seven collinear starts. The list's distances and energies, per Np, are from rougher runs with fewer k-points, on the structure relaxed from parallel spins. The list leaves out further states, from +0.4 up.", "The ground state's band edges weren't searched for again with spin–orbit coupling, so its gap with that may be too wide."]}}